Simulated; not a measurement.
{"formula": "La4Si2O7Se3", "space_group": "I4_1/amd", "property": "point defect", "of": {"defect": "Se on O's site", "site": ["O", "8e", 0, 0.25, 0.1376]}, "method": {"name": "HSE06 supercell at one k-point, with the atoms held where r²SCAN left them after a search in PBEsol, and corrected for its size", "program": "VASP 6.6.1, with our DFT code for the band gap and the permittivities, and pydefect 0.10.1 for the correction"}, "notes": ["VASP then ran HSE06 on six of the defect's structures and on the perfect cell, with the atoms held. Those are the states that were stable in r²SCAN or might become so, and the hybrid hasn't tested any other charge. The valence-band top is the perfect cell's highest level, moved by r²SCAN's step from its k-point to the true top, and the gap of 3.3 eV is HSE06's by our DFT code.", "An electron that might trap itself beside it wasn't sought. Only the nearest neighbours are listed, so longer bonds may be left out.", "The remaining notes are on the crystal's structure and ground state.", "The gap in r²SCAN is typically 20 to 30% too narrow, by our tests."], "caution": "Some of these results are doubtful; see the notes after them.", "values": {"host_band_gap_eV": 3.33, "stable_charges": null, "transition_levels": [{"charges": "+1/0", "above_valence_band_eV": null, "below_conduction_band_eV": null}, {"charges": "0/-2", "above_valence_band_eV": 3.18, "below_conduction_band_eV": 0.15}]}, "structure": {"origin_choice": 2, "cell": {"a": 12.307, "c": 14.75}, "sites": [["La", "16g", 0.1719, 0.4219, 0.875], ["La", "16h", 0, 0.0094, 0.3343], ["Si", "16h", 0, 0.1266, 0.0944], ["O", "8e", 0, 0.25, 0.1376], ["O", "16h", 0, 0.0274, 0.1698], ["O", "32i", 0.1155, 0.1098, 0.0421], ["Se", "4a", 0, 0.75, 0.125], ["Se", "4b", 0, 0.25, 0.375], ["Se", "16f", 0.3529, 0, 0]], "relaxed_in": "r²SCAN", "starting_structure": "a calculated one from the Materials Project"}, "ground_state": {"method": "r²SCAN", "program": "our DFT code", "energy_above_hull_meV_per_atom": 0, "magnetic_order": "none"}, "notes_on_the_results": {"notes": ["Charges from +2 to −2 were calculated, in a supercell of 64 atoms whose images lie 11.4 Å apart. There, at one mean-value k-point, away from Γ, VASP relaxed 18 defect structures with PBEsol, and then, with r²SCAN, the best at each charge that the defect held. A relaxation stops, often at its first step in the second functional, once it is predicted to gain under 4 meV more in the first or 8 meV in the second, and that gain is counted. One that runs out of steps may have up to 50 meV left. The size correction (after Kumagai and Oba) uses a static permittivity of 17.6 to 18.1 by axis. Of three sites it is on the one that is lowest at a charge of 0, by 0.51 and 0.90 eV in PBEsol. Its other charges were started only there, and on another site its levels may differ.", "The study in r²SCAN has these doubts. A hole traps itself beside it by 0.66 eV, and in the perfect crystal by 0.52 eV, so the defect hardly binds it, and the energy and levels at a charge of +1 aren't counted. The hybrid ran only on its structures, so a level beside a charge of +1 isn't settled here either.", "As the Fermi level rises through the gap, the defect's charge seems to go from +1 to 0, then −2. (+1/0) isn't settled, and came out 0.36 eV above the valence-band top and 2.97 eV below the conduction-band bottom. (0/−2) lies 3.18 eV above the valence-band top and 0.15 eV below the conduction-band bottom. It takes more than one electron at once (negative U), and there the charge −1 lies 0.52 eV higher.", "Counting from the valence-band top, the study from r²SCAN's energies, in the same gap, has (+1/0) at 0.66 eV; (0/−2) at 3.10 eV. That study's energy at a charge of +1 isn't plain r²SCAN's, whose self-interaction tends to spread a carrier. The trapped hole's energy is taken from its orbital, as calculated in the same structure without that carrier. Not all of that study's levels are settled.", "At a charge of 0, it has 2 Si at 2.22 Å, where O had 2 Si at 1.65 Å, and lies 0.7 Å off the site. At a charge of +1, with one unpaired electron and 69% of the atoms' spin on one Se, it has 2 Si at 2.25 Å, where O had 2 Si at 1.65 Å, and lies 0.8 Å off the site. At a charge of −2, it has 2 Si at 2.19 to 2.45 Å, where O had 2 Si at 1.65 Å, and lies 0.4 Å off the site, and one Si atom has moved 0.8 Å away from the defect's site.", "With self-interaction taken out, the study in r²SCAN traps a hole 0.66 eV from the valence-band top, at a charge of +1. Methods can differ by half an eV or more on such a carrier, even on one structure.", "Much of the conduction-band bottom lies on La, whose 4f levels r²SCAN misplaces, so the defect's levels are less sure than usual. That near the conduction-band bottom, and at so high a charge, (0/−2) may not lie in the gap at all, given the error of the correction for the cell's size. Not every starting structure settled in the search for a distortion that traps a hole at a charge of 0, so a lower state at a charge of +1 may have been missed.", "HSE06 often makes so wide a gap too narrow, by a few tenths of an eV or, in the widest, by over 2 eV, so levels may lie further from one edge or both than is given, and one just inside the true gap may be missed."], "on_the_method": {"known_error": "This sort of defect wasn't checked systematically, but donors' levels deeper than 0.1 eV were 0.3 eV from measured ones on average, and anion vacancies' 0.5 eV."}}, "run_times": {"this_property": ["Our DFT code, r²SCAN single point (64 atoms, 2×2×2 k-mesh): 23 s on 4 vCPUs (AMD EPYC).", "Our DFT code, HSE06 single point with band energies (64 atoms, 2×2×2 k-mesh, bands at 1 k-point): 14 min on 32 vCPUs (AMD EPYC).", "Our DFT code, r²SCAN single point with band energies (64 atoms, 16 k-points, bands at 4 k-points): 23 s on 16 vCPUs (AMD EPYC).", "Our DFT code, r²SCAN DFPT Γ-point phonons, permittivity and Born charges with their ground state (64 atoms, 16 k-points, further k-points of its own for the field's response): 5.2 min on 16 vCPUs (AMD EPYC).", "pydefect, finite-size charge corrections, 28 runs: 2 to 4 s each on 4 vCPUs, summing to 72 s.", "Its runs, timed or not, include those on the perfect crystal, and the semilocal search for the defect's structures."]}}